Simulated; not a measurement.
{"formula": "NiSnF4", "space_group": "P-1", "property": "lattice thermal conductivity", "of": {"temperature_K": 300}, "method": {"name": "the phonons' Boltzmann equation with three-phonon, four-phonon and isotope scattering but none by spins, and wave-like tunnelling between branches, on forces from r²SCAN+U", "program": "The DFT code, phono3py 4.13 and FourPhonon 1.3, with our own scripts for the force constants", "known_error": "In our test of r²SCAN near 300 K on 7 crystals with such strongly damped phonons, it was typically a factor of 1.4 from the measured value, and mostly too low. None of those was a metal or a magnet, or held hydrogen."}, "notes": ["The crystal is taken as perfectly ordered, and any mixing of its elements on one kind of site, as in a solid solution, would usually lower the conductivity, and greatly if their masses differ widely.", "The conductivity is a mean over directions, for the perfect lattice as it is at 0 K, whether or not that survives to this temperature.", "The force constants were fitted to the forces in 70 randomly displaced supercells, with Born charges found by perturbation theory with PBEsol+U, on the crystal as relaxed in that, with a U of 6.2 eV on Ni.", "The forces are those of the antiferromagnetic state that was calculated, at 0 K. Heat that the spins carry is left out, and so is their scattering of phonons. That scattering would lower the lattice's part, above all where the spins are disordered. In our test at 300 K, MnF₂, MnO and MnTe, and NiO and Fe₂O₃ with a U, came out at 0.7 to 1.4 times their measured conductivities, but Cr₂O₃ at 3.4 times.", "The strongest bonds set the cubic forces' share, which says little of a loosely held atom.", "The carriers' medians are weighted by the heat that each mode carries, and that of the free path needn't be the product of the other two. These medians follow whichever modes still carry the heat, so more scattering can raise them.", "Branches are counted from the lowest at each wavevector.", "The phonons' mesh has 693 wavevectors, and a listed mode's share of the heat is that of all its equivalent wavevectors together. The modes nearest Γ also stand for the longer waves that the mesh misses, so their shares, and those of the lowest frequencies, depend on the mesh. The four-phonon rates are sampled at random, so the lifetime and share of a mode that is scattered mostly that way can be far off.", "Tunnelling between branches is in the conductivity, and is left out of the shares of the heat and of the medians.", "The heat capacity and the diffusivity too are the vibrations' alone.", "Wavevectors q are in the reciprocal axes of the conventional cell.", "The values leave out spin–orbit coupling.", "The remaining notes are on the crystal's structure and ground state.", "In our tests on five chlorides and bromides, the gap in r²SCAN with a U was up to 1.5 eV too narrow. We have tested no fluoride, whose gap may be several eV too narrow.", "r²SCAN+U can choose the wrong magnetic order, or give one to a crystal that really has none."], "caution": "Some of these results are doubtful; see the notes after them.", "values": {"conductivity_W_per_m_K": 1.4, "conductivity_by_axis_W_per_m_K": {"a": 1.5, "b": 1.5, "c": 1.3}, "principal_conductivities_W_per_m_K": [1.2, 1.5, 1.6], "isotopically_pure_conductivity_W_per_m_K": 1.4, "conductivity_in_100_nm_grains_W_per_m_K": 1.3, "conductivity_by_axis_within_one_100_nm_grain_W_per_m_K": {"a": 1.4, "b": 1.4, "c": 1.2}, "frequency_below_which_heat_is_carried_in_100_nm_grains_cm-1": {"50%": 65, "90%": 310}, "percent_of_heat_by_the_lowest_three_branches_in_100_nm_grains": 53, "lattice_thermal_diffusivity_mm2_per_s": 0.51, "isochoric_heat_capacity_MJ_per_m3_K": 2.72, "heat_carriers": {"median_free_path_nm": 2.6, "median_speed_km_per_s": 1.9, "median_lifetime_ps": 1.6, "percent_of_heat_capacity_that_carries_half_the_heat": 1.7}, "frequency_below_which_heat_is_carried_cm-1": {"50%": 52, "90%": 294}, "percent_of_heat_by_frequency_cm-1": {"0 to 50": 48, "50 to 100": 17, "100 to 150": 8, "150 to 200": 6, "200 to 250": 6, "250 to 300": 4, "300 to 350": 3, "350 to 400": 2, "over 400": 4}, "percent_of_heat_by_branch": {"1": 16, "2": 27, "3": 15, "4": 4, "5": 3, "6": 2, "7 to 36": 33}, "modes_that_carry_the_most_heat": [{"branch": 3, "at": "q = (1/11, 0, 0)", "equivalent_wavevectors": 2, "frequency_cm-1": 24, "speed_km_per_s": 3.7, "lifetime_ps": 16, "percent_of_heat": 2.9}, {"branch": 2, "at": "q = (0, 1/9, 0)", "equivalent_wavevectors": 2, "frequency_cm-1": 20, "speed_km_per_s": 2.8, "lifetime_ps": 24, "percent_of_heat": 2.9}, {"branch": 2, "at": "q = (1/11, 0, 0)", "equivalent_wavevectors": 2, "frequency_cm-1": 18, "speed_km_per_s": 2.7, "lifetime_ps": 22, "percent_of_heat": 2.1}, {"branch": 1, "at": "q = (1/11, 0, 0)", "equivalent_wavevectors": 2, "frequency_cm-1": 15, "speed_km_per_s": 2.4, "lifetime_ps": 27, "percent_of_heat": 2.0}, {"branch": 3, "at": "q = (0, 1/9, 0)", "equivalent_wavevectors": 2, "frequency_cm-1": 28, "speed_km_per_s": 3.7, "lifetime_ps": 7.5, "percent_of_heat": 1.6}, {"branch": 1, "at": "q = (0, 1/9, 0)", "equivalent_wavevectors": 2, "frequency_cm-1": 17, "speed_km_per_s": 2.4, "lifetime_ps": 17, "percent_of_heat": 1.5}, {"branch": 2, "at": "q = (1/11, 0, 1/7)", "equivalent_wavevectors": 2, "frequency_cm-1": 20, "speed_km_per_s": 2.4, "lifetime_ps": 16, "percent_of_heat": 1.4}, {"branch": 2, "at": "q = (0, 0, 1/7)", "equivalent_wavevectors": 2, "frequency_cm-1": 20, "speed_km_per_s": 2.5, "lifetime_ps": 14, "percent_of_heat": 1.4}], "heat_capacity_weighted_anharmonic_linewidth_percent_of_frequency": 7.2, "cubic_forces_at_classical_thermal_displacements_percent_of_harmonic": 20, "four_phonon_percent_of_heat_carrying_phonons_scattering": 23, "tunnelling_percent_of_conductivity": 36}, "structure": {"cell": {"a": 4.989, "b": 5.419, "c": 6.609, "alpha": 73.2, "beta": 70.74, "gamma": 89.8}, "sites": [["Ni", "1a", 0, 0, 0], ["Ni", "1e", 0.5, 0.5, 0], ["Sn", "2i", 0.2326, 0.7323, 0.57], ["F", "2i", 0.0181, 0.9698, 0.3072], ["F", "2i", 0.1855, 0.4514, 0.3014], ["F", "2i", 0.2354, 0.3476, 0.8818], ["F", "2i", 0.3484, 0.8292, 0.8785]], "relaxed_in": "r²SCAN+U (U = 2.4 eV on Ni)", "starting_structure": "a calculated one from the Alexandria database"}, "ground_state": {"method": "r²SCAN+U", "program": "dft", "energy_above_hull_meV_per_atom": 22, "magnetic_order": "antiferromagnetic"}, "notes_on_the_results": {"notes": ["The direction of the lowest principal value lies 14° from the normal to a and b.", "The conductivity would be 23% higher without four-phonon scattering, and unchanged in the relaxation-time approximation.", "Our own correction for the longest sound waves, which phono3py's mesh samples poorly, gives 8% of the conductivity.", "The grains' walls are taken to scatter every phonon. The conductivity in grains includes 0.50 W/(m K) of tunnelling, which was calculated again with the walls' scattering added to the modes' widths. The values by axis within one grain include tunnelling.", "Tunnelling isn't calculated again for the mean values without four-phonon scattering and with one isotope of each element, but is held at 0.50 W/(m K).", "By the fitted force constants, the lowest optical mode at Γ is 66 cm⁻¹, moving the atoms mostly along c, with 95% of its kinetic energy on Sn; and the lowest mode of the waves that double the cell, at q = (0, 0, 1/2), is 34 cm⁻¹, with 77% of its kinetic energy on Sn and 13% on F. Under 40 cm⁻¹ the fit can be off by tens of cm⁻¹, and can hide a weak instability. A mode can be low because its atoms are heavy, so these shares needn't show which atom is held most loosely.", "At 300 K its phonons are strongly damped. Heat then also shifts their frequencies, which is left out, and can change the value by a third or more.", "A separate calculation of its harmonic spectrum, by frozen waves, found no imaginary mode at its own wavevectors."]}, "run_times": {"this_property": ["Drawing of randomly displaced supercells: 2 s on 4 vCPUs (AMD EPYC).", "r²SCAN+U single point, 74 runs (spin-polarised): from 18 s (72 atoms, 4 k-points) to 1.9 min (120 atoms, 2×2×2 k-mesh) on 16 vCPUs (AMD EPYC), summing to 43 min.", "PBEsol+U single point (24 atoms, 32 k-points, spin-polarised): 21 s on 4 vCPUs (AMD EPYC).", "PBEsol+U single point (24 atoms, 140 k-points, spin-polarised): 23 s on 16 vCPUs (AMD EPYC).", "PBEsol+U relaxation (24 atoms, 32 k-points, spin-polarised, 7 steps): 17 s on 16 vCPUs (AMD EPYC).", "PBEsol+U single point with band energies, 2 runs (24 atoms, 140 k-points, spin-polarised): 26 s (bands at 30 k-points) and 41 s (bands at 133 k-points) on 16 vCPUs (AMD EPYC).", "PBEsol+U DFPT permittivity and Born charges with their ground state (24 atoms, 32 k-points, further k-points of its own for the field's response, spin-polarised): 58 s on 16 vCPUs (AMD EPYC).", "phono3py and FourPhonon, phonon Boltzmann transport with three-phonon scattering and randomly sampled four-phonon processes, after a fit of force constants to given forces (12 atoms, 693 three-phonon q-points): 8.6 min on 16 vCPUs (AMD EPYC).", "Together these used 14 vCPU-hours."]}}